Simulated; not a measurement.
{"formula": "CuPO4", "space_group": "Pnma", "property": "effective masses", "method": {"name": "r²SCAN without spin–orbit coupling or phonons, as the bare bands' conductivity masses, averaged over each edge's carriers at 300 K", "program": "The DFT code and BoltzTraP2 26.3.1", "known_error": "We have no test on the edges of a gap that may lie between d levels, whose masses depend strongly on the functional."}, "notes": ["A carrier's mass is the harmonic mean over directions.", "The distance to the next band is the least at one k-point, among the states within 0.1 eV of the edge."], "caution": "Some of these results are doubtful; see the notes after them.", "values": {"electron_mass_mₑ": 0.54, "electron_masses_by_direction_mₑ": {"along b": 0.22, "along a": 1.2, "along c": 7.4}, "electron_density_of_states_mass_mₑ": 1.2, "effective_density_of_conduction_states_at_300_K_per_cm3": 3.3e+19, "conduction_bottom_at": "Γ", "distance_to_the_next_conduction_band_eV": 0.18, "hole_mass_mₑ": 2.5, "hole_masses_by_direction_mₑ": {"along b": 0.94, "along a": 8.6, "along c": 30}, "hole_density_of_states_mass_mₑ": 6.6, "effective_density_of_valence_states_at_300_K_per_cm3": 4.3e+20, "valence_top_at": "Γ", "distance_to_the_next_valence_band_eV": 0.0}, "structure": {"cell": {"a": 9.815, "b": 5.933, "c": 5.326}, "sites": [["Cu", "4c", 0.1864, 0.25, 0.1256], ["P", "4c", 0.3853, 0.25, 0.5416], ["O", "4c", 0.0406, 0.25, 0.9194], ["O", "4c", 0.3591, 0.25, 0.258], ["O", "8d", 0.1811, 0.5527, 0.1849]], "relaxed_in": "r²SCAN", "starting_structure": "a calculated one from the Materials Project"}, "ground_state": {"method": "r²SCAN", "program": "dft", "energy_above_hull_meV_per_atom": 96, "magnetic_order": "none"}, "notes_on_the_results": {"notes": ["The gap of these bands, 0.10 eV, is well under HSE06's with spin–orbit coupling, 1.35, but HSE06 can overstate the gaps of such compounds, so either may be the nearer.", "The remaining notes are on the crystal's structure and ground state.", "Another structure of this formula, one built by analogy with a form of AuPO₄, in space group C2/c, lies 22 meV per atom below the crystal.", "In r²SCAN, a gap as narrow as this crystal's is often half the real one, or less."]}, "run_times": {"this_property": ["r²SCAN single point with band energies, 6 runs (24 atoms, 72 k-points): from 13 s (bands at 42 k-points) to 41 s (bands at 320 k-points) on 16 vCPUs (AMD EPYC), summing to 2.7 min.", "r²SCAN single point with band energies (24 atoms, 72 k-points, bands at 1 k-point): 16 s on 4 vCPUs (AMD EPYC).", "BoltzTraP2, band interpolation and Boltzmann transport (24 atoms, 6 bands, 659 irreducible k-points): 19 s on 4 vCPUs (Intel Xeon).", "Together these used 46 vCPU-minutes."]}}